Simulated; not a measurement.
{"formula": "HoIr", "space_group": "Pm-3m", "property": "optical response and colour of a metal", "method": {"name": "r²SCAN", "program": "our DFT code", "known_error": "In our tests on 21 metals, its reflectance near 633 nm missed the measured one by 4 percentage points in the median, but by 19 to 28 in copper, TiN and AuAl₂, and in an earlier test by 38 in VN."}, "notes": ["The spectrum is that of independent particles, without local fields or spin–orbit coupling. The free electrons' damping isn't calculated, but taken as 0.1 eV. The transitions between bands are smeared by 0.1 eV, and their lifetimes, which would smooth peaks and dips, are left out.", "A reflectance is a flat surface's at normal incidence, and the colour is that of its mirror reflection in daylight. They and ε are means over polarisations. The film is free-standing and has that mean ε, and the sunlight is AM1.5G. The sphere is far smaller than the wavelength, and a value for a range is a mean over photon energy. The dip is the lowest clear local minimum from 390 to 750 nm, and its place is only rough.", "These are the figures of the magnetic order that is given, and can change much with that order. The plasma energy and colour can be far off if the moments are false. Its magnetic order, with its orbitals, has less symmetry than the structure, and so adds to any difference between polarisations. Domains, or warmth, would average that part out. The 4f electrons of Ho are held in the core, so every transition from or to them is missing.", "The lowest plasmon is taken as the first energy at which ε₁ rises through zero with an ε₂ under 2, or under 5 if that zero is sharp. The strongest peak of energy loss can lie far higher. Over 8 eV ε₁ often grazes zero, so the plasmon can be many eV wide, and another zero could have counted. Its energy hasn't been tested against measurement.", "The remaining notes are on the crystal's structure and ground state.", "Ho is calculated as trivalent, with its 4f electrons held in the core, so their moment and levels are left out. Its PAW file is pslibrary's, regenerated with an added f projector that was set by agreement with VASP.", "The ground state's values with spin–orbit coupling are our DFT code's without it, plus the changes that VASP finds in r²SCAN, since our DFT code can't add it with our PAW files that hold 4f electrons in the core."], "caution": "The crystal's structure or ground state is in some doubt; see the notes after the results.", "structure": {"cell": {"a": 3.387}, "sites": [["Ho", "1a", 0, 0, 0], ["Ir", "1b", 0.5, 0.5, 0.5]], "relaxed_in": "r²SCAN", "starting_structure": "a measured one from the Crystallography Open Database"}, "values": {"unscreened_plasma_energy_of_free_electrons_eV": 3.83, "polarisation_of_plasmon_and_onset": "in the direction in which the crystal conducts best", "lowest_plasmon_eV": 11.75, "interband_onset_eV": null, "reflectance_percent": {"450 nm": 29, "550 nm": 59, "633 nm": 67, "650 nm": 68}, "permittivity_at_633_nm": {"ε1": -9.9, "ε2": 12}, "dip_in_reflectance": {"wavelength_nm": 460, "reflectance_percent": 29}, "interband_ε2": {"0.5 eV": 133, "0.75 eV": 83, "1 eV": 49, "1.25 eV": 32, "1.5 eV": 21, "2 eV": 11, "3 eV": 7.2, "5 eV": 15}, "plasmonic_quality_−ε1/ε2_at_633_nm": 0.86, "colour_CIELAB": {"L*": 80, "a*": -1, "b*": 30, "C*": 31}, "sunlight_absorbed_by_an_opaque_piece_percent": 35, "daylight_through_a_10_nm_film_percent": 43, "width_of_hyperbolic_range_eV": null, "absorption_of_a_small_sphere_in_water_um2_per_um3": {"400 to 700 nm": 25, "700 to 1350 nm": 3.9}, "mean_interband_ε2_from_800_to_2500_nm": 57}, "ground_state": {"method": "r²SCAN", "program": "our DFT code", "energy_above_hull_meV_per_atom": 0, "magnetic_order_without_4f_moments": "antiferromagnetic", "kind_of_order_is_decided_in_this_method": false}, "notes_on_the_results": {"notes": ["The free electrons' plasma energy is 3.83 eV (4.5 along c, 3.4 along b and 3.4 along a). The plasmon is given for light polarised in the direction in which the crystal conducts best. That polarisation's ε₁ first rises through zero at 2.56 eV, but with an ε₂ of 6.0 that is too damped to count as a plasmon. The lowest zero that is sharp, or has little loss, is the plasmon at 11.75 eV.", "Up to 8 eV, the mean ε₂ of the transitions between bands has a local peak of 15 at 5.0 eV. For light polarised in the direction in which the crystal conducts best, the ε₂ of the transitions between bands is already over 1 at 0.3 eV, the lowest energy that is looked at, so no onset is given. A clear window, in which it stays under 1 just above the plasmon, is looked for only where the plasmon lies under 5 eV.", "Between 0.5 and 5 eV, a small sphere of it in water absorbs with its most prominent peak at 2.46 eV, where its cross-section for each volume is 43 μm² per μm³ and ε is −2.6 + 5.7i for the polarisation that absorbs most. The sphere's plasmon needs ε₁ near −3.5 and a small ε₂.", "The order of its spins splits polarisations that the structure makes alike, so its contrast between polarisations and any hyperbolic range may owe something to that order, and aren't given as values.", "The remaining notes are on the crystal's structure and ground state.", "The magnetic order is undecided, since the lowest states are too close to rank with confidence. DFT often gives a metal weak moments, outside its 4f shells, that the real one lacks, so this one's may not be real.", "In its magnetic order, a distortion strains the crystal by up to 1.0%, which is averaged out in the structure that is given."]}, "run_times": {"this_property": ["Our DFT code, r²SCAN single point with independent-particle optics (4 atoms, 2,744 k-points, 44 empty bands, spin-polarised): 26 min on 4 vCPUs (AMD EPYC)."]}}